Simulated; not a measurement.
{"material": "R-3m PtTe(0001) on Pm-3m TiRu(110)", "family": "joints between two conductors", "design": {"substrate": "TiRu", "film": "PtTe", "fit": 1}, "method": "One abrupt interface between two stoichiometric slabs in vacuum, at 0 K, with the film strained to the substrate. Indices are on the axes of each space group's standard setting. Each crystal was relaxed beforehand in r²SCAN+rVV10 in VASP. The learned potential PET-MAD ranked its faces and endings, and with D3 chose the arrangement, and but for magnetic metals and some other magnets set the film's thinning and inner displacements and each slab's far face, which DFT holds as they are. r²SCAN+rVV10 in our DFT code (PAW, 480 eV, dipole correction) relaxed up to 6 Å on each side of the interface, and the same atoms of each slab alone, for up to three pairs of endings. The values are those of the pair with the highest work of separation less the cost of its two cuts, which is the potential's less what the bare slabs gain in DFT.", "check_against_measurements": {"summary": "The works were compared with published values for 30 pairs. The 6 pairs of solid elements, whose values rest on estimated surface energies, were 0.27 J/m² off (root mean square), but the 24 of a metal on a carbide, nitride or boride, mostly measured as liquid drops and then raised by 28% (the median by which the solid metals' calculated surface energies exceed their liquids' measured surface tensions), were 1.3 J/m² too high on average, and their differences hardly beat predicting none (1.15 against 1.26 J/m²). The work functions of 41 faces, nearly all of elements, were 0.31 eV off, and 0.11 eV too low on average. Works between other compounds, and the distance, are unchecked. About a fifth of the library was added after this comparison: most of its magnets, ordered alloys and semimetals, every crystal of over 24 atoms, and those with Pr, Nd or a noble gas.", "properties": {"work of separation": {"bar": "missed, with an error in a change of 1.18 J/m², against a bar of 0.45 and 1.44 for predicting no change", "least_change_taken_as_resolved": "1.45 J/m²"}, "contact potential": {"bar": "missed, with an error in a change of 0.41 eV, against a bar of 0.30 and 0.82 for predicting no change", "least_change_taken_as_resolved": "0.45 eV"}}}, "warnings": ["Nothing tests how far the two crystals would react in time, or whether this interface could be grown. Other faces, endings or oxygen contents can give very different values."], "substrate": {"formula": "TiRu", "space_group": "Pm-3m", "lattice_lengths_A": [3.064, 3.064, 3.064], "face": "(110)", "cells_in_the_ending": 1, "outer_planes_before_relaxing": "TiRu, TiRu at 2.2 Å", "on_the_relaxed_bare_face": "each element's outermost atom lies at a depth of 0.0 Å for Ti and 0.2 Å for Ru", "bare_work_function_eV": 4.6}, "film": {"formula": "PtTe", "space_group": "R-3m", "lattice_lengths_A": [3.96, 3.96, 20.328], "face": "(0001)", "cells_in_the_ending": 1, "outer_planes_before_relaxing": "Te, Pt at 1.2 Å, Pt at 2.7 Å", "on_the_relaxed_bare_face": "each element's outermost atom lies at a depth of 0.0 Å for Te and 1.3 Å for Pt", "note": "The lattice lengths are the unstrained crystal's, and the bare levels the strained film's.", "bare_work_function_eV": 4.74}, "fit": "8 cells of PtTe(0001) on 8 of TiRu(110), with [5-4-10] along [1-13], in 106.2 Å² and 160 atoms; the film is strained by +1.6% and −3.8% in the plane and +1.9% along its normal", "values": {"work_of_separation_J_per_m2": 2.15, "shortest_distance_across_A": 2.59, "contact_potential_eV": 0.14}, "standard_errors": {}, "definitions": {"work_of_separation_J_per_m2": "The energy to part the interface into two relaxed slabs, with the film still strained.", "shortest_distance_across_A": "The shortest distance between an atom of the substrate and one of the film.", "contact_potential_eV": "The film's work function less the substrate's, on the bare faces that join."}, "search": ["the learned potential PET-MAD, with D3's dispersion, relaxed 32 placings, and has a work of separation of 2.46 J/m² for this one", "TiRu ends, before relaxing and in one cell of its face, in TiRu, TiRu at 2.2 Å", "PtTe ends, before relaxing and in one cell of its face, in Te, Pt at 1.2 Å, Pt at 2.7 Å"], "other_endings": [], "bonding": "shortest distance across 2.59 Å (Te–Ru, the film's atom first); contacts within 1.17 times their covalent radii and 0.7 Å of both atoms' shortest: Te–Ru 9.4 per nm² at 2.59–3.15 Å, Te–Ti 10.4 per nm² at 2.65–3.36 Å", "structure": {"cell_A": [[-9.191, -4.333, 0.0], [6.127, -8.665, 0.0], [0.0, 0.0, 38.4]], "symbols": "Ti Ru Ti Ru Ti Ru Ti Ru Ti Ru Ti Ru Ti Ru Ti Ru Ti Ru Ti Ru Ti Ru Ti Ru Ti Ru Ti Ru Ti Ru Ti Ru Ti Ru Ti Ru Ti Ru Ti Ru Ti Ru Ti Ru Ti Ru Ti Ru Ti Ru Ti Ru Ti Ru Ti Ru Ti Ru Ti Ru Ti Ru Ti Ru Ti Ru Ti Ru Ti Ru Ti Ru Ti Ru Ti Ru Ti Ru Ti Ru Ti Ru Ti Ru Ti Ru Ti Ru Ti Ru Ti Ru Ti Ru Ti Ru Te Pt Pt Te Te Pt Pt Te Te Pt Pt Te Te Pt Pt Te Te Pt Pt Te Te Pt Pt Te Te Pt Pt Te Te Pt Pt Te Te Pt Pt Te Te Pt Pt Te Te Pt Pt Te Te Pt Pt Te Te Pt Pt Te Te Pt Pt Te Te Pt Pt Te Te Pt Pt Te", "substrate_atoms": 96, "positions_from_the_learned_potential_A": [[0.01, -10.83, 7.16], [-4.59, -4.34, 7.32], [-6.12, -4.33, 9.28], [-4.59, -2.17, 9.35], [-0.0, -10.83, 11.5], [-4.59, -4.33, 11.52], [-6.13, -4.33, 13.64], [-4.59, -2.17, 13.66], [-0.01, -10.8, 15.81], [-4.6, -4.33, 15.85], [-6.19, -4.29, 17.91], [1.56, -10.79, 17.89], [-3.06, -6.5, 7.16], [-1.52, -8.67, 7.32], [-3.06, -8.67, 9.28], [-1.53, -6.5, 9.35], [-3.07, -6.5, 11.5], [-1.53, -8.67, 11.52], [-3.06, -8.66, 13.65], [-1.54, -6.5, 13.65], [-3.09, -6.48, 15.86], [-1.52, -8.66, 15.81], [-2.96, -8.64, 18.01], [-1.54, -6.51, 17.86], [-3.06, -2.17, 7.16], [-1.52, -4.34, 7.32], [-3.06, -4.33, 9.28], [-1.53, -2.17, 9.35], [-3.07, -2.17, 11.5], [-1.53, -4.33, 11.52], [-3.06, -4.33, 13.65], [-1.54, -2.17, 13.66], [-3.07, -2.19, 15.88], [-1.54, -4.35, 15.84], [-3.14, -4.37, 18.18], [-1.58, -2.2, 17.89], [0.01, -6.5, 7.16], [1.54, -8.67, 7.32], [0.0, -8.67, 9.28], [1.53, -6.5, 9.35], [-0.0, -6.5, 11.5], [1.53, -8.67, 11.52], [0.0, -8.67, 13.63], [1.54, -6.5, 13.65], [0.0, -6.49, 15.77], [1.54, -8.65, 15.82], [0.07, -8.61, 17.96], [1.57, -6.48, 17.85], [0.01, -2.17, 7.16], [1.54, -4.34, 7.32], [0.0, -4.33, 9.28], [-7.66, -6.5, 9.35], [-0.0, -2.17, 11.5], [1.53, -4.33, 11.52], [-0.01, -4.33, 13.64], [1.53, -2.17, 13.65], [-0.0, -2.21, 15.81], [1.53, -4.34, 15.81], [-0.04, -4.4, 18.0], [1.48, -2.18, 17.87], [-3.06, -10.83, 7.16], [-7.65, -4.34, 7.32], [-9.19, -4.33, 9.28], [-1.53, -10.83, 9.35], [-3.07, -10.83, 11.5], [-7.66, -4.33, 11.52], [6.13, -8.66, 13.65], [-1.54, -10.83, 13.65], [-3.08, -10.82, 15.86], [-7.67, -4.34, 15.78], [0.01, -0.06, 17.91], [-1.49, -10.82, 17.87], [3.07, -6.5, 7.16], [4.6, -8.67, 7.32], [3.07, -8.67, 9.28], [-4.59, -10.83, 9.35], [3.06, -6.5, 11.5], [4.6, -8.67, 11.52], [3.06, -8.67, 13.65], [-4.59, -10.83, 13.66], [3.09, -6.51, 15.84], [4.59, -8.67, 15.83], [3.1, -8.65, 18.04], [-4.55, -10.81, 17.94], [-6.12, -6.5, 7.16], [-4.59, -8.67, 7.32], [-6.12, -8.67, 9.28], [-4.59, -6.5, 9.35], [-6.13, -6.5, 11.5], [-4.59, -8.67, 11.52], [3.06, -4.33, 13.65], [-4.6, -6.5, 13.66], [-6.13, -6.5, 15.83], [-4.59, -8.66, 15.86], [3.02, -4.32, 17.95], [-4.64, -6.51, 17.95], [-0.59, -1.89, 31.24], [-2.8, -2.39, 29.97], [-1.17, -3.97, 28.47], [-3.38, -4.47, 27.19], [-2.9, -2.28, 24.41], [-1.25, -3.85, 23.15], [-0.84, -1.63, 21.7], [-3.0, -2.14, 20.16], [4.39, -6.77, 31.24], [2.18, -7.26, 29.97], [3.81, -8.85, 28.47], [1.6, -9.34, 27.19], [2.03, -7.16, 24.45], [3.66, -8.73, 23.15], [4.17, -6.5, 21.72], [1.97, -6.98, 20.37], [-5.95, -7.31, 31.24], [1.03, -3.47, 29.97], [2.66, -5.06, 28.47], [0.45, -5.55, 27.19], [0.94, -3.35, 24.48], [2.56, -4.94, 23.19], [-6.16, -7.09, 21.72], [0.83, -3.07, 20.32], [-7.1, -3.52, 31.24], [-3.18, -12.68, 29.97], [-7.68, -5.6, 28.47], [-0.7, -1.76, 27.19], [-3.31, -12.58, 24.45], [-7.79, -5.48, 23.16], [-1.15, -11.99, 21.66], [-3.43, -12.39, 20.43], [-2.12, -8.39, 31.24], [-4.33, -8.88, 29.97], [-2.7, -10.47, 28.47], [4.28, -6.63, 27.19], [-4.39, -8.77, 24.4], [-2.79, -10.39, 23.14], [-2.36, -8.2, 21.64], [-4.6, -8.66, 20.23], [-3.27, -4.6, 31.24], [-5.48, -5.09, 29.97], [-3.85, -6.68, 28.47], [-6.06, -7.18, 27.19], [-5.57, -4.97, 24.41], [-3.93, -6.55, 23.12], [-3.38, -4.35, 21.6], [-5.54, -4.98, 20.38], [1.71, -9.47, 31.24], [-0.5, -9.97, 29.97], [-5.0, -2.89, 28.47], [-1.08, -12.05, 27.19], [-0.56, -9.87, 24.38], [-5.07, -2.78, 23.08], [1.5, -9.25, 21.58], [-0.79, -9.81, 20.29], [0.56, -5.68, 31.24], [-1.65, -6.18, 29.97], [-0.02, -7.77, 28.47], [-2.23, -8.26, 27.19], [-1.72, -6.07, 24.42], [-0.13, -7.66, 23.08], [0.39, -5.39, 21.68], [-1.76, -6.0, 20.39]], "relaxed_positions_A": [[0.01, -10.83, 7.16], [-4.59, -4.34, 7.32], [-6.12, -4.33, 9.28], [-4.59, -2.17, 9.35], [-0.0, -10.83, 11.5], [-4.59, -4.33, 11.52], [-6.12, -4.34, 13.66], [-4.59, -2.17, 13.65], [-0.0, -10.82, 15.81], [-4.6, -4.35, 15.84], [-6.19, -4.28, 17.94], [1.59, -10.83, 17.86], [-3.06, -6.5, 7.16], [-1.52, -8.67, 7.32], [-3.06, -8.67, 9.28], [-1.53, -6.5, 9.35], [-3.07, -6.5, 11.5], [-1.53, -8.67, 11.52], [-3.06, -8.67, 13.67], [-1.53, -6.5, 13.65], [-3.08, -6.48, 15.86], [-1.51, -8.65, 15.82], [-2.95, -8.61, 18.04], [-1.52, -6.51, 17.88], [-3.06, -2.17, 7.16], [-1.52, -4.34, 7.32], [-3.06, -4.33, 9.28], [-1.53, -2.17, 9.35], [-3.07, -2.17, 11.5], [-1.53, -4.33, 11.52], [-3.06, -4.34, 13.67], [-1.53, -2.17, 13.65], [-3.06, -2.18, 15.85], [-1.54, -4.35, 15.83], [-3.14, -4.36, 18.17], [-1.58, -2.2, 17.87], [0.01, -6.5, 7.16], [1.54, -8.67, 7.32], [0.0, -8.67, 9.28], [1.53, -6.5, 9.35], [-0.0, -6.5, 11.5], [1.53, -8.67, 11.52], [0.0, -8.67, 13.65], [1.54, -6.5, 13.65], [0.01, -6.5, 15.77], [1.55, -8.66, 15.81], [0.09, -8.63, 17.97], [1.59, -6.49, 17.87], [0.01, -2.17, 7.16], [1.54, -4.34, 7.32], [0.0, -4.33, 9.28], [-7.66, -6.5, 9.35], [-0.0, -2.17, 11.5], [1.53, -4.33, 11.52], [-0.0, -4.33, 13.65], [1.54, -2.17, 13.65], [0.01, -2.2, 15.81], [1.53, -4.35, 15.8], [-0.02, -4.4, 18.01], [1.48, -2.18, 17.87], [-3.06, -10.83, 7.16], [-7.65, -4.34, 7.32], [-9.19, -4.33, 9.28], [-1.53, -10.83, 9.35], [-3.07, -10.83, 11.5], [-7.66, -4.33, 11.52], [6.13, -8.66, 13.66], [-1.53, -10.83, 13.66], [-3.07, -10.83, 15.87], [-7.66, -4.34, 15.79], [0.02, -0.08, 17.95], [-1.48, -10.84, 17.89], [3.07, -6.5, 7.16], [4.6, -8.67, 7.32], [3.07, -8.67, 9.28], [-4.59, -10.83, 9.35], [3.06, -6.5, 11.5], [4.6, -8.67, 11.52], [3.07, -8.67, 13.66], [-4.59, -10.83, 13.66], [3.1, -6.51, 15.83], [4.6, -8.66, 15.83], [3.1, -8.66, 18.04], [-4.52, -10.82, 17.96], [-6.12, -6.5, 7.16], [-4.59, -8.67, 7.32], [-6.12, -8.67, 9.28], [-4.59, -6.5, 9.35], [-6.13, -6.5, 11.5], [-4.59, -8.67, 11.52], [3.07, -4.34, 13.66], [-4.59, -6.5, 13.66], [-6.12, -6.5, 15.83], [-4.58, -8.67, 15.84], [3.03, -4.34, 17.94], [-4.64, -6.53, 17.93], [-0.57, -1.95, 31.36], [-2.78, -2.44, 30.09], [-1.14, -4.03, 28.58], [-3.35, -4.52, 27.3], [-2.92, -2.25, 24.45], [-1.28, -3.81, 23.2], [-0.87, -1.6, 21.74], [-3.02, -2.12, 20.15], [4.41, -6.82, 31.36], [2.2, -7.31, 30.09], [3.83, -8.9, 28.58], [1.63, -9.4, 27.3], [2.0, -7.14, 24.49], [3.63, -8.71, 23.2], [4.14, -6.47, 21.79], [1.96, -6.91, 20.39], [-5.93, -7.36, 31.36], [1.05, -3.52, 30.09], [2.68, -5.11, 28.58], [0.48, -5.61, 27.3], [0.92, -3.32, 24.51], [2.51, -4.92, 23.25], [-6.2, -7.09, 21.78], [0.79, -3.03, 20.34], [-7.08, -3.57, 31.36], [-3.16, -12.73, 30.09], [-7.65, -5.65, 28.58], [-0.67, -1.81, 27.3], [-3.34, -12.57, 24.48], [-7.81, -5.44, 23.2], [-1.15, -11.96, 21.69], [-3.44, -12.33, 20.47], [-2.1, -8.45, 31.36], [-4.31, -8.94, 30.09], [-2.68, -10.53, 28.58], [4.31, -6.69, 27.3], [-4.41, -8.75, 24.42], [-2.8, -10.37, 23.2], [-2.38, -8.19, 21.66], [-4.64, -8.64, 20.23], [-3.25, -4.65, 31.36], [-5.46, -5.15, 30.09], [-3.83, -6.74, 28.58], [-6.03, -7.23, 27.3], [-5.6, -4.94, 24.43], [-3.95, -6.54, 23.17], [-3.4, -4.33, 21.63], [-5.56, -4.99, 20.41], [1.73, -9.53, 31.36], [-0.48, -10.02, 30.09], [-4.97, -2.95, 28.58], [-1.06, -12.1, 27.3], [-0.57, -9.84, 24.41], [-5.07, -2.74, 23.11], [1.5, -9.2, 21.6], [-0.78, -9.78, 20.33], [0.58, -5.74, 31.36], [-1.63, -6.23, 30.09], [0.0, -7.82, 28.58], [-2.2, -8.31, 27.3], [-1.75, -6.04, 24.43], [-0.15, -7.63, 23.12], [0.36, -5.35, 21.7], [-1.77, -5.99, 20.41]], "largest_force_eV_per_A": 0.024}, "run_times": ["structure search with the learned potential PET-MAD and D3 (160 atoms): 218 s on 16 vCPUs (AMD EPYC).", "r²SCAN+rVV10 relaxation of a slab in our DFT code, 3 runs (64 to 160 atoms): 69 to 597 s each on 16 vCPUs (AMD EPYC).", "r²SCAN+rVV10 single point of a slab in our DFT code (160 atoms): 327 s on 60 vCPUs (AMD EPYC).", "r²SCAN+rVV10 single point of a slab in our DFT code, 2 runs (64 to 96 atoms): 104 to 176 s each on 16 vCPUs (AMD EPYC)."]}